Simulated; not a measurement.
{"formula": "La7TcBr12", "space_group": "R-3", "property": "relaxed structure and formation energy", "method": {"name": "r²SCAN+rVV10", "program": "dft", "known_error": "On compounds with a large volume per atom in our tests, it missed measured formation enthalpies by 0.06 eV per atom and volumes by 1.7% on average. Its competing phases and elements may have used any of our builds. Put on one zero, their energies agreed within 0.13 meV per atom in nine of ten, but about one magnetic run in fifty ended in another state."}, "notes": ["A learned potential took the relaxation's first steps, and DFT finished it. No distortion of lower symmetry was looked for, except any that an order of spins or orbitals brings, so the crystal may be unstable against one.", "The hull is built from a list of measured and predicted phases of these elements, in the same method. Most of those were relaxed by a learned potential and then loosely by DFT, which in a few left the potential's cell as it was.", "In our tests the cohesive energies of 22 transition metals missed by 0.4 eV per atom on average, and a compound carries its elements' errors in proportion.", "The density takes Tc's mass number as 98.", "A label such as La1 counts that element's sites, in the structure's order.", "The formation energy is relative to double hcp La, hcp Tc and solid Br₂.", "Our list of phases has no other structure of this formula, so none was compared.", "Technetium has no stable isotope, so this crystal is radioactive.", "Its gap is called direct or indirect in the zone of the magnetic cell, which is twice as large as the crystal's primitive cell and folds its bands.", "r²SCAN+rVV10 can choose the wrong magnetic order, or give one to a crystal that really has none."], "caution": "Some of these results are doubtful; see the notes after them.", "values": {"formation_energy_eV_per_atom": -1.868, "energy_above_hull_meV_per_atom": 17, "cohesive_energy_eV_per_atom": 4.57, "band_gap_eV": 0.23, "gap_is_direct": true, "least_direct_gap_eV": 0.23, "density_g_per_cm3": 4.78, "volume_Å3_per_atom": 35.27, "magnetic_order": "antiferromagnetic", "kind_of_order_is_decided_in_this_method": true, "net_moment_μB_per_formula_unit": 0.0, "dimensions_of_bonding": 3, "is_polar": false, "nearest_neighbours_Å": {"La–Tc": 2.82, "La–Br": 3.02}, "neighbours": {"La1": "6 Br at 3.02 Å [LaBr₆ octahedron, angles 85 to 95°]", "La2": "1 Tc at 2.82 Å, 5 Br at 3.03 to 3.17 Å and 4 La (2 at 3.96 and 2 at 4.00 Å)", "Tc": "6 La at 2.82 Å [octahedron]", "Br1": "3 La (1 at 3.03, 1 at 3.05 and 1 at 3.17 Å)", "Br2": "3 La (1 at 3.02, 1 at 3.11 and 1 at 3.12 Å)"}, "lowest_mixture_of_other_formulas": [{"formula": "La10Tc2Br15", "space_group": "P-1", "share_of_atoms": 0.675, "formation_energy_eV_per_atom": -1.758, "structure_is_by_analogy": true}, {"formula": "La2Br5", "space_group": "P2_1/m", "share_of_atoms": 0.292, "formation_energy_eV_per_atom": -2.213, "structure_is_from": "the Materials Project"}, {"formula": "LaBr", "space_group": "P6_3/mmc", "share_of_atoms": 0.033, "formation_energy_eV_per_atom": -1.605, "structure_is_by_analogy": true}], "energy_above_that_mixture_meV_per_atom": 17}, "structure": {"cell": {"a": 15.407, "c": 10.295}, "sites": [["La", "3a", 0, 0, 0], ["La", "18f", 0.0434, 0.1653, 0.3405], ["Tc", "3b", 0, 0, 0.5], ["Br", "18f", 0.0254, 0.5883, 0.1627], ["Br", "18f", 0.0496, 0.1867, 0.8468]], "relaxed_in": "r²SCAN+rVV10", "before_relaxation": {"source": "a calculated one from the Alexandria database", "space_group": "R-3", "cell": {"a": 15.655, "c": 10.862}, "sites": [["La", "3a", 0, 0, 0], ["La", "18f", 0.0391, 0.1643, 0.3517], ["Tc", "3b", 0, 0, 0.5], ["Br", "18f", 0.0245, 0.5826, 0.1577], ["Br", "18f", 0.0426, 0.1716, 0.8378]]}}, "notes_on_the_results": {"notes": ["Through its 6 Br, La1 shares edges with 6 La. Through its 5 Br, La2 shares edges with 2 La, and corners with 6 La (La–Br–La 79 to 178°). That count leaves out Tc.", "In r²SCAN+rVV10, a gap as narrow as this crystal's is often half the real one, or less."]}, "run_times": {"relaxation_and_ground_state": ["The learned potential PET-MAD, first guess at the structure, which DFT may not use (20 atoms): 21 s on 4 vCPUs (AMD EPYC).", "r²SCAN+rVV10 single point, 29 runs (spin-polarised): from 8 s (20 atoms, 3×3×3 k-mesh) to 84 s (20 atoms, 3×3×3 k-mesh, light settings) on 16 vCPUs, summing to 20 min.", "r²SCAN+rVV10 single point (20 atoms, 3×3×3 k-mesh, light settings): 10 s on 4 vCPUs (AMD EPYC).", "r²SCAN+rVV10 relaxation, 6 runs (spin-polarised): from 19 s (20 atoms, 3×3×3 k-mesh, 7 steps) to 73 s (20 atoms, 4×4×4 k-mesh, 8 steps) on 16 vCPUs, summing to 4.5 min.", "r²SCAN+rVV10 single point with band energies, 2 runs (40 atoms, 32 k-points, spin-polarised): 2.1 min (bands at 29 k-points) and 6.0 min (bands at 100 k-points) on 16 vCPUs.", "Together these used 8.7 vCPU-hours."]}}